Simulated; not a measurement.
{"material": "amorphous Co₇₁B₂₄Mo₅", "nominal_atomic_percent": {"B": 24.0, "Co": 71.0, "Mo": 5.0}, "how_its_cells_were_made": "The learned potential PET-OMat-S 1.0 cooled 4 melts of about 100 atoms (starting temperature 2500 to 2700 K) at 68 to 74 K/ps, with its pressure corrected to DFT's, to 45% of their starting temperature, and then to 300 K in a few ps. VASP, in r²SCAN at one k-point, with collinear spin from a ferromagnetic start, then relaxed each glass's atoms and volume at 0 K. So fast a quench leaves more disorder than a real glass has, and the composition may really crystallise or unmix.", "cell": "Number 1 of 4. One cell's values scatter about the glass's.", "atoms_in_the_cell": {"B": 24, "Co": 70, "Mo": 5}, "structure": {"method": "A learned potential's quench, relaxed in r²SCAN by VASP.", "cubic_cell_side_angstrom": 9.887, "positions_angstrom": {"B": [[2.4, 5.29, 9.55], [6.41, 5.05, 0.09], [6.79, 9.11, 0.89], [8.52, 5.67, 5.7], [6.28, 2.16, 2.72], [0.15, 5.24, 4.54], [5.74, 2.13, 5.3], [5.38, 8.82, 4.65], [0.92, 9.87, 2.56], [8.01, 1.38, 8.35], [4.86, 2.29, 0.08], [2.66, 8.93, 0.21], [1.94, 7.53, 5.51], [1.88, 6.01, 7.92], [4.02, 8.8, 3.44], [8.94, 6.48, 0.9], [7.69, 6.65, 2.54], [7.06, 3.74, 2.87], [1.11, 8.32, 9.28], [9.39, 0.83, 1.97], [8.96, 8.85, 6.13], [2.91, 3.75, 6.42], [2.92, 0.74, 6.28], [4.69, 6.03, 6.37]], "Co": [[5.16, 0.54, 6.34], [1.59, 3.98, 8.13], [3.77, 2.31, 2.44], [5.4, 3.58, 3.92], [9.66, 5.36, 7.39], [3.71, 4.64, 2.56], [7.98, 7.18, 7.0], [3.2, 3.53, 0.25], [9.89, 7.18, 5.2], [4.45, 5.69, 0.42], [5.79, 5.78, 2.85], [5.49, 3.76, 8.76], [9.25, 2.84, 7.84], [9.75, 3.94, 2.91], [2.24, 0.9, 4.07], [8.86, 8.16, 9.28], [4.39, 7.0, 4.42], [1.71, 5.16, 1.59], [7.45, 0.5, 2.79], [4.36, 9.09, 8.12], [1.75, 8.4, 3.7], [5.67, 7.95, 6.43], [8.1, 5.73, 9.07], [2.93, 7.23, 9.2], [9.39, 9.43, 4.15], [1.09, 9.51, 5.9], [6.73, 6.98, 0.8], [2.95, 9.74, 2.08], [5.91, 0.95, 8.84], [1.81, 3.56, 4.13], [1.34, 1.91, 9.03], [5.67, 3.58, 1.35], [9.86, 1.79, 3.85], [9.73, 6.32, 2.78], [7.1, 9.84, 5.04], [3.4, 0.94, 0.09], [0.63, 6.3, 9.48], [8.94, 1.19, 6.01], [7.59, 7.58, 4.42], [7.45, 9.61, 7.32], [1.63, 5.34, 6.0], [3.72, 2.32, 5.16], [5.27, 3.91, 6.4], [7.96, 5.12, 3.89], [8.28, 2.49, 1.81], [1.4, 7.67, 1.42], [9.73, 0.19, 8.07], [5.53, 0.86, 1.37], [8.15, 0.55, 0.25], [7.54, 2.43, 4.41], [6.4, 5.77, 5.46], [7.54, 3.05, 9.52], [7.84, 4.86, 1.46], [5.82, 6.13, 8.16], [6.47, 8.28, 8.81], [3.67, 7.22, 2.09], [5.04, 0.74, 3.77], [3.67, 5.03, 7.84], [6.88, 2.22, 6.94], [7.48, 4.47, 7.17], [0.71, 7.65, 7.41], [4.76, 8.61, 0.51], [3.27, 7.21, 6.86], [9.25, 3.66, 5.51], [2.15, 9.69, 8.06], [2.01, 6.07, 3.74], [6.01, 8.41, 2.73], [3.72, 4.86, 4.93], [0.82, 0.05, 0.52], [3.47, 9.02, 5.4]], "Mo": [[1.4, 2.27, 1.72], [1.29, 2.22, 6.3], [8.8, 8.51, 1.94], [3.75, 2.17, 7.83], [9.88, 3.96, 0.2]]}}, "density": {"method": "The volume that VASP's r²SCAN gave after the learned potential's quench.", "known_error": "Against 31 measured amorphous metals it was 3% high on average, and its root-mean-square error in a change was 9%.", "g_per_cm3": 8.36}}